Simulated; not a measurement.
{"fragment": "Co(NO)", "formula": "CoNO", "covered_by": "O*, 10 in the cell, or 11.0 a nm²", "face": "CoAl(110)", "about": "Part of a network of reactions for the thermal atomic layer deposition of CoAl on itself. The slab was cut from the crystal at rev-vdW-DF2's lattice (a = 2.839 Å), and is 6.2 Å thick, with its lowest 50% of atoms held and Al and Co outermost. It's the face that NiAl and RhAl have lowest in rev-vdW-DF2, and its surface energy is 5% above that of CoAl's own lowest, (210), at the middle of the film's range of chemical potentials. In rev-vdW-DF2's tests of this slab with Cl, CO and an adatom, a finer k-mesh than the energies' moved an energy of adsorption by up to 0.02 eV (0.8%), a wider cell (where the site was the same) by 0.006 eV (0.3%), and more held layers by 0.04 eV (1.9%), where the percentages are of those energies' mean size. The clean slab has no moment in rev-vdW-DF2, but r²SCAN+rVV10 has a magnetic state that is 41 meV an atom lower, which isn't used.", "method": "Plane-wave PAW DFT in our DFT code. rev-vdW-DF2 made the structures and vibrations, from starts that learned potentials proposed, and r²SCAN+rVV10, optB88-vdW and RPBE are single points on those structures. optB88-vdW is close kin to rev-vdW-DF2, so their agreement shows little. RPBE has no dispersion, so it binds large fragments too weakly, to the slab and to each other. A star marks what is adsorbed. Energies are electronic, with no zero-point energy unless they say so. PET-MAD ran with D3 dispersion. The slab is Al32Co32, with its lowest 32 atoms held, in a cell of 0.91 nm² by 25 Å, with a dipole correction. Its k-mesh is 2×2 shifted for structures and 3×3 shifted for energies, which are extrapolated from a Gaussian smearing of 0.2 eV. Each energy had a search for lower electronic states. rev-vdW-DF2's also tested for a magnet, and the other methods have spin only where it found one. In a bond or a structure the slab's atoms are marked (s) and the layer's (l), and z is from the slab's highest atom under the layer alone. Atoms count as bonded within 1.22 times the sum of their covalent radii plus 0.1 Å, and hollows of different stacking aren't told apart. Wavenumbers are with the slab held still, so by the reduced mass the stretch of a bond to one of its atoms is too low, by up to about half where that atom is much the lighter. The layer is held still too, so the stretch of a heavy atom's bond to one of its light atoms can be several times too low. The layer's copies are spectators, and whatever the equation names is added to them. Every structure has that same count, which stay whole on the slab but are arranged anew, and its energy is taken against the layer alone, as its own search arranged it, which needn't be the lowest way. What is added can squeeze the spectators into the rest of a small cell, which can cost more than on a wide face at this coverage. Only a metal atom that is added, bare or in a complex, may bond to spectators, and not if one of its ligands is their like. Any other bond to one counts as another species, and so as another step. Whether such a layer would form, or last at a process's temperature, isn't tested here.", "the_layer_alone_in_rev-vdW-DF2": {"copies_by_their_bonds": {"O to 2 Al and 1 Co": 8, "O to 2 Al and 2 Co": 2}}, "known_errors": ["Against 9 binding energies of H, O and small molecules on Ru, Rh and Ir, derived from measurements, the mean absolute error was 0.33 eV (29% of the mean size) in rev-vdW-DF2, 0.49 (43%) in r²SCAN+rVV10, 0.33 (29%) in optB88-vdW and 0.29 (25%) in RPBE. In rev-vdW-DF2, all of them were too strong. RPBE's error is mostly that of NH₃ and two alkanes, which it binds too weakly or not at all. In rev-vdW-DF2, 7 differences between them of over 0.2 eV (0.61 on average) were 25% off, and 100% had the right sign. So rev-vdW-DF2 missed our pass mark (0.2 eV and 25%, with differences under 50% off and 85% right in sign). Trends between faces are barely tested. No measured case had a halogen, a precursor or a large ligand, or was on Mo or a compound.", "In all 26 whole reactions that were checked against tabulated enthalpies (of metal halides, carbonyls and RuO₄), all four methods put the way from the gaseous precursor to the film too far uphill, by a mean 1.6 to 1.9 eV a molecule (47% to 57% of the mean size). Their spread doesn't show this error, and how it's shared among the steps is unknown.", "That check is of clean faces. Among spectators only two values were checked, water's binding among O on Ru and CO's barrier to burning among O on Rh (with 0.44 of a layer, against the measured 0.5), and the mean absolute error was 0.18 eV (20% of the mean size) in rev-vdW-DF2, 0.33 (37%) in r²SCAN+rVV10, 0.18 (21%) in optB88-vdW and 0.27 (30%) in RPBE. These are too few for a pass.", "A lower arrangement may exist. A fragment that is no step's reactant has seldom had such a start.", "Of 161 random states and tops on covered faces, a search twice as long from another seed found one lower by over 0.1 eV for 29 (18%), by 1.12 eV at most, and only a higher one for 25. It found one for 1 of the 2 that had none.", "In 14 random cases with no spin in the narrower cells, VASP's r²SCAN+rVV10 gave the saddles' heights over their two ends within 0.008 eV of this program's on average (1.0% of their mean size), and 0.04 eV at worst."], "search": "The learned potential PET-MAD relaxed 72 starts, and then 32 changes to the lowest. Another learned potential relaxed the lowest again. DFT relaxed 5 of the proposed structures.", "reaction": "Co(solid) + NH3(g) + H2O(g) → Co(NO)* + 2.5 H2(g)", "its_energy_eV": {"covered": {"rev-vdW-DF2": 2.65, "optB88-vdW": 2.55, "RPBE": 2.84, "range": "0.29 eV, 11% of their mean size (0.10 eV without RPBE)", "signs": "agree"}, "clean": {"rev-vdW-DF2": 2.54, "r²SCAN+rVV10": 3.22, "optB88-vdW": 2.43, "RPBE": 2.6}}, "rise_from_the_clean_face_eV": {"rev-vdW-DF2": 0.1, "optB88-vdW": 0.12, "RPBE": 0.24, "range": "0.14 eV, 91% of their mean size (0.02 eV without RPBE)", "signs": "agree"}, "in_rev-vdW-DF2": {"bonded": "Co to 2 Al and 2 Co; Co to a spectator's O (×4)", "bonded_on_the_clean_face": "Co to 2 Al and 2 Co", "bonds_to_the_slab_Å": {"Co1–Co(s)": [2.69, 2.69], "Co1–Al(s)": [2.9, 2.9]}, "own_bonds_Å": {"Co1–N2": 1.66, "N2–O3": 1.16}, "bader_charge_e": 1.0, "bader_charges_e": {"Co1": 1.18, "N2": 0.16, "O3": -0.34}, "work_function_eV": {"the_layer_alone": 6.22, "with_it": 5.23}, "moment_of_the_cell_μB": {"the_layer_alone": 3.93, "with_it": 4.41}, "wavenumbers_cm-1": "10 19 149 154 180 284 299 576 1874", "to_the_nearest_spectators_Å": ["Co1–O(l) 2.09", "Co1–O(l) 2.09", "Co1–O(l) 2.09", "Co1–O(l) 2.09"], "structure_Å": "Co1 0.00 0.00 1.59; N2 0.00 0.00 3.25; O3 0.01 0.00 4.40; Al(s) -1.86 1.31 -0.21; Al(s) 1.85 -1.31 -0.21; Co(s) 0.77 1.09 -0.75; Co(s) -0.77 -1.09 -0.75; O(l) 1.88 0.27 0.70; O(l) 0.37 -1.86 0.70; O(l) -0.37 1.86 0.70; O(l) -1.88 -0.27 0.70"}, "notes": ["The solid metal has r²SCAN+rVV10's own change with spin, which is larger than rev-vdW-DF2's. So no energy against it is given in that method where the surface takes rev-vdW-DF2's.", "Co(NO)* is bound differently on the clean face (Co to 2 Al and 2 Co), so the two faces' values are of unlike states."], "doubts": ["Some of these results are doubtful; see the notes after them."], "notes_on_the_results": {"doubts": ["Co(NO)* has a moment, but r²SCAN+rVV10 would make the whole slab a magnet. So that method ran without spin, and its energy includes rev-vdW-DF2's change with spin, of -0.47 eV.", "Co(NO)* has a moment in RPBE that differs from rev-vdW-DF2's by over 2 μB, so that energy may include the slab's own magnetism.", "Co(NO)* on the clean face has a moment, but r²SCAN+rVV10 would make the whole slab a magnet. So that method ran without spin, and its energy includes rev-vdW-DF2's change with spin, of -0.03 eV.", "The layer alone has a moment, but r²SCAN+rVV10 would make the whole slab a magnet. So that method ran without spin, and its energy includes rev-vdW-DF2's change with spin, of -0.05 eV.", "The layer alone has a moment in RPBE that differs from rev-vdW-DF2's by over 2 μB, so that energy may include the slab's own magnetism."]}, "run_times": ["a search for a fragment's layers with the learned potential PET-MAD (80 atoms): 2,320 s on 16 vCPUs (AMD EPYC).", "anneals by molecular dynamics, and relaxations with a learned potential, and not DFT (74 atoms): 121 s on one shared H100.", "relaxations with a learned potential, and not DFT, 2 runs (74 to 77 atoms): 2 to 3 s each on one shared H100.", "rev-vdW-DF2 relaxation of a slab in our DFT code, 10 runs (74 to 77 atoms): 63 to 720 s each on 16 vCPUs (AMD EPYC, Intel Xeon).", "rev-vdW-DF2 single point on a slab in our DFT code, with a search for lower electronic states, 6 runs (74 to 77 atoms): 21 to 2,024 s each on 16 vCPUs (AMD EPYC, Intel Xeon).", "a search for a fragment's poses with the learned potential PET-MAD (67 atoms): 436 s on 16 vCPUs (AMD EPYC).", "a search for a fragment's poses among spectators with the learned potential PET-MAD (77 atoms): 333 s on 16 vCPUs (AMD EPYC).", "r²SCAN+rVV10 single point on a slab in our DFT code, with a search for lower electronic states, 2 runs (74 to 77 atoms): 87 to 119 s each on 16 vCPUs (AMD EPYC).", "optB88-vdW single point on a slab in our DFT code, with a search for lower electronic states, 2 runs (74 to 77 atoms): 188 to 916 s each on 16 vCPUs (AMD EPYC, Intel Xeon).", "RPBE single point on a slab in our DFT code, with a search for lower electronic states, 2 runs (74 to 77 atoms): 222 to 299 s each on 16 vCPUs (AMD EPYC, Intel Xeon).", "rev-vdW-DF2 force constants of an adsorbate by finite differences in our DFT code (77 atoms): 1,104 s on 16 vCPUs (Intel Xeon)."]}